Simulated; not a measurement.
{"formula": "Sr2NiCu3As4", "space_group": "P-4m2", "property": "electric field gradients and quadrupole couplings", "method": {"name": "r²SCAN", "program": "our DFT code", "known_error": "In our tests on 74 crystals, 83 quadrupole couplings of various elements lay typically 10% from the measured ones, and within 25% four times in five, though small ones can be far off."}, "notes": ["The gradients are for atoms at rest. Vzz is the tensor's principal value of largest size. A coupling is the size of eQVzz/h, for the isotope's tabulated quadrupole moment Q (Stone, IAEA, INDC(NDS)-0833, 2021). A site's number counts its element's sites in the structure's order.", "The gradient at Ni is less sure than the known error says. In our repeats of gradients over 0.3 × 10²¹ V/m² that passed our other checks, our DFT code's and VASP's sizes differed by over a quarter at 17 of 48 sites of Ni and 12 of 44 of Ir, against 4% of all others."], "caution": "Some of these results are doubtful; see the notes after them.", "values": {"sites": {"Sr": {"Vzz_1e21_V_per_m2": -0.66, "asymmetry": 0.75, "isotope": "87Sr", "quadrupole_coupling_size_MHz": 4.89, "highest_NQR_line_MHz": 0.777}, "Ni": {"Vzz_1e21_V_per_m2": 0.8, "asymmetry": 0.0, "isotope": "61Ni", "quadrupole_coupling_size_MHz": 3.15, "highest_NQR_line_MHz": 1.58}, "Cu1": {"Vzz_1e21_V_per_m2": 1.18, "asymmetry": 0.0, "Vzz_axis": "along c", "isotope": "63Cu", "quadrupole_coupling_size_MHz": 6.27, "highest_NQR_line_MHz": 3.13}, "Cu2": {"Vzz_1e21_V_per_m2": -1.5, "asymmetry": 0.19, "Vzz_axis": "along c (towards a neighbouring As)", "isotope": "63Cu", "quadrupole_coupling_size_MHz": 7.98, "highest_NQR_line_MHz": 4.01}, "As1": {"Vzz_1e21_V_per_m2": -18.8, "asymmetry": 0.0, "isotope": "75As", "quadrupole_coupling_size_MHz": 141, "highest_NQR_line_MHz": 70.6}, "As2": {"Vzz_1e21_V_per_m2": -17.8, "asymmetry": 0.0, "isotope": "75As", "quadrupole_coupling_size_MHz": 134, "highest_NQR_line_MHz": 67.1}, "As3": {"Vzz_1e21_V_per_m2": 1.28, "asymmetry": 0.08, "isotope": "75As", "quadrupole_coupling_size_MHz": 9.63, "highest_NQR_line_MHz": 4.82}}}, "structure": {"cell": {"a": 4.306, "c": 9.853}, "sites": [["Sr", "2g", 0, 0.5, 0.2457], ["Ni", "1a", 0, 0, 0], ["Cu", "1b", 0.5, 0.5, 0], ["Cu", "2g", 0, 0.5, 0.6255], ["As", "1c", 0.5, 0.5, 0.5], ["As", "1d", 0, 0, 0.5], ["As", "2g", 0, 0.5, 0.8759]], "relaxed_in": "r²SCAN", "starting_structure": "a calculated one from the Alexandria database"}, "ground_state": {"method": "r²SCAN", "program": "our DFT code", "energy_above_hull_meV_per_atom": 50, "magnetic_order": "none"}, "notes_on_the_results": {"notes": ["By Löwdin's projections, Cu1's d orbitals hold 9.73 electrons, and dxy + dx²−y² − (dxz + dyz)/2 − dz² is +0.01, with z along the axis of Vzz; Cu2's d orbitals hold 9.70 electrons, and dxy + dx²−y² − (dxz + dyz)/2 − dz² is −0.01, with z along the axis of Vzz. These counts move charge from anions to cations, so they compare only between sites with like neighbours, and to about 0.03 electron. A positive imbalance makes Vzz more positive, but uneven p orbitals, which aren't counted, often outweigh it.", "At Sr, Ni, As1, As2 and As3, a coarser mesh of k-points may change the gradient by up to a quarter, or by 0.04 × 10²¹ V/m² where it is small."]}, "run_times": {"this_property": ["Our DFT code, r²SCAN single point with electric field gradients (10 atoms, 2,250 k-points): 40 s on 16 vCPUs (AMD EPYC).", "Our DFT code, r²SCAN single point with electric field gradients (10 atoms, 1,024 k-points): 76 s on 4 vCPUs (AMD EPYC).", "Our DFT code, r²SCAN single point (10 atoms, 486 k-points): 54 s on 4 vCPUs (AMD EPYC).", "Together these used 19 vCPU-minutes."]}}